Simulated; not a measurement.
{"formula": "Ba3MnPuS6", "space_group": "R-3c", "property": "relaxed structure and formation energy", "method": {"name": "r²SCAN+rVV10", "program": "dft", "known_error": "On compounds of Pa to Cm in our tests, with or without rVV10, it missed over 50 measured formation enthalpies by 0.07 to 0.08 eV per atom and 147 volumes by 2.2% on average."}, "notes": ["A learned potential took the relaxation's first steps, and DFT finished it. No distortion of lower symmetry was looked for, except any that an order of spins or orbitals brings, so the crystal may be unstable against one.", "The values with spin–orbit coupling rest on a further run, with no atom moved and the spins started along c. All the others leave it out. With Pa to Cm we haven't tested the coupling's effect on the formation energy against measurement, and it can differ much between functionals and between programs.", "The hull is built from a list of measured and predicted phases of these elements, in the same method. Most of those were relaxed by a learned potential and then loosely by DFT, which in a few left the potential's cell as it was.", "In our tests the cohesive energies of 22 transition metals missed by 0.4 eV per atom on average, and a compound carries its elements' errors in proportion.", "In our tests the cohesive energies of Th to Cm missed by up to 1 eV per atom.", "The density takes Pu's mass number as 244.", "Our list of phases has no other structure of this formula, so none was compared.", "A partly filled 5f shell has several states in r²SCAN, and a calculation can end in one that is up to 0.1 eV per atom above the lowest, with another gap and another ranking of the magnetic orders.", "The moments on plutonium are the spins alone, without the orbital moment, which opposes the spin and is usually as large or larger. The real moments on plutonium, and their order, may be quite different, or they may vanish. With five 5f electrons plutonium's real moment is about 1 μB at most, and with six it is zero, so a larger spin here doesn't mean a larger real moment.", "Plutonium has no stable isotope, so this crystal is radioactive.", "Its two gaps alone don't show whether spin–orbit coupling has inverted the bands.", "Without a U, r²SCAN+rVV10 can turn an insulating sulfide or selenide with moments into a metal, as r²SCAN did GaV₄S₈ in our tests, though most such metals had no gap in HSE06 either.", "r²SCAN+rVV10 can give a metal moments that are too large, or that the real one lacks, and can choose the wrong order."], "caution": "Some of these results are doubtful; see the notes after them.", "values": {"formation_energy_eV_per_atom": -2.097, "energy_above_hull_meV_per_atom": 0, "cohesive_energy_eV_per_atom": 5.03, "band_gap_eV": 0.0, "states_at_fermi_level_per_eV_per_atom": 0.38, "unenhanced_sommerfeld_coefficient_mJ_per_K2_per_mol_of_atoms": 0.91, "density_g_per_cm3": 5.29, "volume_Å3_per_atom": 25.78, "magnetic_order": "ferromagnetic", "kind_of_order_is_decided_in_this_method": false, "net_moment_μB_per_formula_unit": 9.0, "formation_energy_with_spin_orbit_eV_per_atom": -2.104, "band_gap_with_spin_orbit_eV": 0.08, "dimensions_of_bonding": 3, "is_polar": false, "nearest_neighbours_Å": {"Mn–S": 2.56, "Pu–S": 2.73, "Ba–S": 3.16}, "neighbours": {"Ba": "8 S at 3.16 to 3.30 Å", "Mn": "6 S at 2.56 Å [MnS₆ octahedron, angles 86 to 94°]", "Pu": "6 S at 2.73 Å [distorted PuS₆ trigonal prism]", "S": "1 Mn at 2.56 Å, 1 Pu at 2.73 Å and 4 Ba at 3.16 to 3.30 Å"}, "shortest_distances_of_other_pairs_Å": {"Mn–Pu": 3.42, "Ba–Mn": 3.92}, "lowest_mixture_of_other_formulas": [{"formula": "Ba2MnS3", "space_group": "Pnma", "share_of_atoms": 0.545, "formation_energy_eV_per_atom": -2.046, "structure_is_from": "the Materials Project"}, {"formula": "BaPu2S5", "space_group": "P2_1/c", "share_of_atoms": 0.312, "formation_energy_eV_per_atom": -2.024, "structure_is_by_analogy": true}, {"formula": "Ba4PuS6", "space_group": "R-3c", "share_of_atoms": 0.143, "formation_energy_eV_per_atom": -2.31, "structure_is_by_analogy": true}], "energy_above_that_mixture_meV_per_atom": -20}, "structure": {"cell": {"a": 11.982, "c": 13.685}, "sites": [["Ba", "18e", 0.3791, 0, 0.25], ["Mn", "6b", 0, 0, 0], ["Pu", "6a", 0, 0, 0.25], ["S", "36f", 0.0261, 0.1796, 0.385]], "relaxed_in": "r²SCAN+rVV10", "before_relaxation": {"source": "a guess, made by putting other elements into another crystal's structure, and relaxing or resizing it with learned potentials", "space_group": "R-3c", "cell": {"a": 12.118, "c": 13.549}, "sites": [["Ba", "18e", 0.3798, 0, 0.25], ["Mn", "6b", 0, 0, 0], ["Pu", "6a", 0, 0, 0.25], ["S", "36f", 0.0271, 0.1802, 0.3847]]}}, "notes_on_the_results": {"notes": ["The states at the Fermi level are averaged over about 0.1 eV. Its bands overlap so little that this average may be what gives it most of them, so they and the Sommerfeld coefficient are only rough.", "Through its 8 S, Ba shares faces with 4 Ba and 2 Mn, edges with 4 Ba and 3 Pu, and corners with 4 Ba, 2 Mn and 2 Pu. Through its 6 S, Mn shares faces with 6 Ba and 2 Pu, and corners with 6 Ba. Through its 6 S, Pu shares faces with 2 Mn, edges with 9 Ba, and corners with 6 Ba.", "The formation energy is relative to bcc Ba, antiferromagnetic δ-Mn (lower in r²SCAN+rVV10 than its usual form), distorted δ-Pu (not its usual form, antiferromagnetic in r²SCAN+rVV10, unlike the real metal) and orthorhombic S₈.", "The relaxed crystal is itself among the listed phases, one built by analogy with a form of Ba₃MnUS₆.", "The magnetic order is undecided, since the lowest states are too close to rank with confidence.", "Any gap is under 0.05 eV, as the valence and conduction bands touch or nearly do. r²SCAN puts the filled 5f levels of plutonium too high and the empty ones too low, which can close a gap, and then makes its magnetic order unreliable."]}, "run_times": {"relaxation_and_ground_state": ["The learned potential PET-OMat, first guess at the structure, which DFT may not use (22 atoms): 10 s on 4 vCPUs (AMD EPYC).", "r²SCAN+rVV10 single point, 17 runs (spin-polarised): from 26 s (22 atoms, 54 k-points, light settings) to 8.0 min (44 atoms, 108 k-points) on 16 vCPUs, summing to 28 min.", "r²SCAN+rVV10 relaxation (22 atoms, 108 k-points, spin-polarised, 6 steps): 3.2 min on 16 vCPUs (Intel Xeon).", "r²SCAN+rVV10 single point with band energies, 2 runs (22 atoms, 6×6×6 k-mesh, spin-polarised): 65 s (bands at 9 k-points) and 76 s (bands at 70 k-points) on 16 vCPUs (AMD EPYC).", "r²SCAN+rVV10 single point with density of states (22 atoms, 54 k-points, 432-point k-mesh for the density of states, spin-polarised): 98 s on 16 vCPUs (Intel Xeon).", "r²SCAN+rVV10+SOC single point with density of states (22 atoms, 54 k-points, 432-point k-mesh for the density of states): 11 min on 16 vCPUs (Intel Xeon).", "r²SCAN+rVV10+SOC single point with band energies, 2 runs (22 atoms, 54 k-points): 4.6 min (bands at 16 k-points) and 14 min (with a search for the band edges over many further k-points) on 16 vCPUs (AMD EPYC).", "Together these used 18 vCPU-hours."]}}